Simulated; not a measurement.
{"formula": "HfFe3Si2", "space_group": "C2/m", "property": "orbital make-up of the electronic states", "method": {"name": "r²SCAN, with Löwdin's projections of the states", "program": "our DFT code", "known_error": "In our tests on 61 crystals, our DFT code and VASP agreed within 0.05 eV on a centre and 1 point on a share nine times in ten, but another choice of orbitals often changes a share by 10 to 60% of itself, and typically moves a centre by 0.1 eV, or by 0.3 for an early metal's d and 0.7 for a metal's p."}, "notes": ["Our DFT code projects the states on free atoms' orbitals, made orthogonal by Löwdin's method, and our own script averages over energy, so counts and shares are approximate.", "A shell's centre is the mean energy of the middle 80% of its filled states, over all its element's atoms, and its marks are the means around their 10% and 90% points. Its count includes its share of the bonds, so a formally empty shell has one too.", "Energies are from the Fermi level, and states are counted down to −12 eV, or −17 for Hf 5d and Si 3p. A shell may have gaps between its marks, so its centre is a mean and needn't be a level. Weight in a distant band can pull a mark far out, and the centre too.", "Densities of states are of both spins, and are converged to about 5%, except beside narrow peaks and in dips. Those at the Fermi level are averaged over about 0.1 eV, so beside a steep edge they take in its tail.", "The rest of the states lies in shells that aren't named, such as most elements' outer s, or in no orbital, as between the atoms. Most metals' empty p shells aren't projected on, so their neighbours' counts and shares take in part of that weight.", "These states are calculated without spin–orbit coupling, which would split Hf 5d.", "The remaining notes are on the crystal's structure and ground state.", "r²SCAN puts the magnetic metals Cr, Fe and Co too low in energy beside many of their compounds, so one that has been made can seem unstable, most of all where that element is among its competing phases.", "r²SCAN can give a metal moments that are too large, or that the real one lacks, and can choose the wrong order."], "structure": {"cell": {"a": 15.457, "b": 3.814, "c": 8.718, "beta": 109.14}, "sites": [["Hf", "2a", 0, 0, 0], ["Hf", "4i", 0.1543, 0, 0.7288], ["Fe", "2d", 0, 0.5, 0.5], ["Fe", "4i", 0.0427, 0, 0.3637], ["Fe", "4i", 0.2049, 0, 0.4003], ["Fe", "4i", 0.3207, 0, 0.0225], ["Fe", "4i", 0.3736, 0, 0.7896], ["Si", "4i", 0.2018, 0, 0.1268], ["Si", "4i", 0.3581, 0, 0.5119], ["Si", "4i", 0.4633, 0, 0.208]], "relaxed_in": "r²SCAN", "starting_structure": "a guess, made by putting other elements into a known structure and scaling its cell"}, "values": {"filled_shells": {"Hf 5d": {"electrons_per_atom": 3.2, "centre_eV": -2.84, "lower_mark_eV": -7.2, "upper_mark_eV": -0.6}, "Fe 3d": {"electrons_per_atom": 6.8, "centre_eV": -2.72, "lower_mark_eV": -4.8, "upper_mark_eV": -0.9}, "Si 3p": {"electrons_per_atom": 3.1, "centre_eV": -4.08, "lower_mark_eV": -6.6, "upper_mark_eV": -1.4}}, "states_at_the_fermi_level_per_eV_per_atom": 0.38, "mean_states_per_eV_per_atom_in_ranges_from_the_fermi_level": {"−1.5 to 0 eV": 0.68, "−0.3 to 0 eV": 0.41, "0 to 0.3 eV": 0.51, "0 to 1.5 eV": 0.66}, "shares_at_the_fermi_level_percent": {"Fe 3d": 61, "Hf 5d": 18, "Si 3p": 13, "the rest": 8}, "states_at_the_fermi_level_per_eV_per_atom_of_its_element": {"Hf 5d": 0.41, "Fe 3d": 0.46, "Si 3p": 0.15}}, "ground_state": {"method": "r²SCAN", "program": "our DFT code", "energy_above_hull_meV_per_atom": 54, "magnetic_order": "antiferromagnetic"}, "notes_on_the_results": {"notes": ["Within 1.5 eV of the Fermi level the density of states, per eV and atom and averaged over about 0.1 eV, is highest (1.03) at the lower end of that range. Within 1.5 eV of the Fermi level it is lowest (0.36) at −0.05 eV."]}, "run_times": {"this_property": ["Our DFT code, r²SCAN single point with density of states (36 atoms, 10×10×10 k-mesh, 18×18×18 k-mesh for the density of states, spin-polarised): 96 min on 32 vCPUs (Intel Xeon)."]}}